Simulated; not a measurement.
{"formula": "Li2TiO3", "space_group": "C2/c", "property": "infrared spectrum", "method": {"name": "r²SCAN, from the harmonic vibrations at Γ and the Born charges", "program": "dft", "known_error": "In our tests of r²SCAN on 200 measured infrared and Raman lines of 41 crystals, half of the frequencies were within 1.6% and nine in ten within 7%, soft ones worst, but no intensity was compared with a measurement."}, "notes": ["By symmetry, the optical modes are 15Ag + 18Bg, seen in Raman spectra alone; and 17Au + 19Bu, seen in infrared spectra alone.", "Only a few kinds of bond are examined in naming a mode's motion, so it may also stretch others.", "The lines are at their harmonic, transverse frequencies. Stability away from Γ wasn't calculated. Intensities are areas, averaged over directions and for a mole of the formula as it's written. A relative one has the largest as 100, and is null where symmetry forbids the line. Brackets give the direction of the field that is absorbed. Only the main shares of the kinetic energy are given.", "The remaining notes are on the crystal's structure and ground state.", "In a wide-gap oxide of Ti, V, Nb, Ta, Mo or W, the gap in r²SCAN is typically 0 to 15% below the measured edge of absorption, by our tests."], "structure": {"cell": {"a": 5.047, "b": 8.761, "c": 9.694, "beta": 100.23}, "sites": [["Li", "4c", 0.25, 0.25, 0], ["Li", "4e", 0, 0.5842, 0.25], ["Li", "8f", 0.2396, 0.4203, 0.4995], ["Ti", "4e", 0, 0.2494, 0.25], ["Ti", "4e", 0, 0.9172, 0.25], ["O", "8f", 0.1057, 0.0842, 0.1365], ["O", "8f", 0.1389, 0.406, 0.1341], ["O", "8f", 0.1401, 0.2371, 0.6364]], "relaxed_in": "r²SCAN", "starting_structure": "a measured one from the Crystallography Open Database"}, "values": {"infrared_active_lines": 36, "strongest_line_cm-1": 255, "its_intensity_km_per_mol": 1977, "total_intensity_km_per_mol": 6410, "highest_polar_longitudinal_frequency_cm-1": 773, "lines": [{"frequency_cm-1": 68, "symmetry": "Bg", "relative_intensity": null, "raman_active": true, "kinetic_energy": "Ti 92%"}, {"frequency_cm-1": 69, "symmetry": "Bu (⊥ b)", "relative_intensity": 0, "raman_active": false, "kinetic_energy": "Ti 93%"}, {"frequency_cm-1": 96, "symmetry": "Bg", "relative_intensity": null, "raman_active": true, "kinetic_energy": "Ti 60%, O 35%"}, {"frequency_cm-1": 97, "symmetry": "Ag", "relative_intensity": null, "raman_active": true, "kinetic_energy": "Ti 60%, O 36%"}, {"frequency_cm-1": 178, "symmetry": "Bu (⊥ b)", "relative_intensity": 0, "raman_active": false, "kinetic_energy": "Li 87%", "motion": "stretches Li–O"}, {"frequency_cm-1": 187, "symmetry": "Au (∥ b)", "relative_intensity": 0, "raman_active": false, "kinetic_energy": "Li 85%", "motion": "stretches Li–O"}, {"frequency_cm-1": 194, "symmetry": "Bg", "relative_intensity": null, "raman_active": true, "kinetic_energy": "Ti 60%, O 38%"}, {"frequency_cm-1": 216, "symmetry": "Au (∥ b)", "relative_intensity": 1, "raman_active": false, "kinetic_energy": "Li 76%", "motion": "stretches Li–O"}, {"frequency_cm-1": 225, "symmetry": "Bu (⊥ b)", "relative_intensity": 10, "raman_active": false, "kinetic_energy": "Li 63%, Ti 27%"}, {"frequency_cm-1": 238, "symmetry": "Bu (⊥ b)", "relative_intensity": 17, "raman_active": false, "kinetic_energy": "Li 85%", "motion": "stretches Li–O"}, {"frequency_cm-1": 254, "symmetry": "Bg", "relative_intensity": null, "raman_active": true, "kinetic_energy": "Li 52%, O 31%, Ti 17%", "motion": "stretches Li–O"}, {"frequency_cm-1": 255, "symmetry": "Au (∥ b)", "relative_intensity": 100, "raman_active": false, "kinetic_energy": "O 45%, Li 32%, Ti 24%", "motion": "stretches Li–O and Ti–O"}, {"frequency_cm-1": 258, "symmetry": "Ag", "relative_intensity": null, "raman_active": true, "kinetic_energy": "Li 45%, O 37%, Ti 18%", "motion": "stretches Li–O and Ti–O"}, {"frequency_cm-1": 262, "symmetry": "Bu (⊥ b)", "relative_intensity": 64, "raman_active": false, "kinetic_energy": "Li 50%, O 31%, Ti 19%", "motion": "stretches Li–O"}, {"frequency_cm-1": 272, "symmetry": "Bg", "relative_intensity": null, "raman_active": true, "kinetic_energy": "Li 92%", "motion": "stretches Li–O"}, {"frequency_cm-1": 280, "symmetry": "Ag", "relative_intensity": null, "raman_active": true, "kinetic_energy": "Li 58%, O 29%", "motion": "stretches Li–O"}, {"frequency_cm-1": 285, "symmetry": "Bg", "relative_intensity": null, "raman_active": true, "kinetic_energy": "O 42%, Li 41%, Ti 17%", "motion": "stretches Li–O"}, {"frequency_cm-1": 297, "symmetry": "Ag", "relative_intensity": null, "raman_active": true, "kinetic_energy": "O 99%"}, {"frequency_cm-1": 297, "symmetry": "Bu (⊥ b)", "relative_intensity": 5, "raman_active": false, "kinetic_energy": "O 81%, Li 16%"}, {"frequency_cm-1": 300, "symmetry": "Au (∥ b)", "relative_intensity": 4, "raman_active": false, "kinetic_energy": "Li 45%, O 43%"}, {"frequency_cm-1": 307, "symmetry": "Bg", "relative_intensity": null, "raman_active": true, "kinetic_energy": "O 100%"}, {"frequency_cm-1": 309, "symmetry": "Au (∥ b)", "relative_intensity": 0, "raman_active": false, "kinetic_energy": "Li 76%, O 21%", "motion": "stretches Li–O"}, {"frequency_cm-1": 316, "symmetry": "Bu (⊥ b)", "relative_intensity": 6, "raman_active": false, "kinetic_energy": "Li 60%, O 39%", "motion": "stretches Li–O"}, {"frequency_cm-1": 319, "symmetry": "Au (∥ b)", "relative_intensity": 5, "raman_active": false, "kinetic_energy": "Li 55%, O 41%", "motion": "stretches Li–O"}, {"frequency_cm-1": 326, "symmetry": "Bu (⊥ b)", "relative_intensity": 21, "raman_active": false, "kinetic_energy": "Li 66%, O 22%", "motion": "stretches Li–O"}, {"frequency_cm-1": 331, "symmetry": "Bg", "relative_intensity": null, "raman_active": true, "kinetic_energy": "O 81%", "motion": "stretches Li–O"}, {"frequency_cm-1": 340, "symmetry": "Bu (⊥ b)", "relative_intensity": 20, "raman_active": false, "kinetic_energy": "O 63%, Li 26%"}, {"frequency_cm-1": 341, "symmetry": "Ag", "relative_intensity": null, "raman_active": true, "kinetic_energy": "Li 61%, Ti 32%", "motion": "stretches Li–O"}, {"frequency_cm-1": 352, "symmetry": "Bg", "relative_intensity": null, "raman_active": true, "kinetic_energy": "Li 44%, Ti 37%, O 19%"}, {"frequency_cm-1": 371, "symmetry": "Ag", "relative_intensity": null, "raman_active": true, "kinetic_energy": "Li 75%, O 19%", "motion": "stretches Li–O"}, {"frequency_cm-1": 375, "symmetry": "Bu (⊥ b)", "relative_intensity": 24, "raman_active": false, "kinetic_energy": "Li 63%, O 29%", "motion": "stretches Li–O"}, {"frequency_cm-1": 383, "symmetry": "Au (∥ b)", "relative_intensity": 1, "raman_active": false, "kinetic_energy": "O 83%"}, {"frequency_cm-1": 387, "symmetry": "Bu (⊥ b)", "relative_intensity": 4, "raman_active": false, "kinetic_energy": "Ti 47%, Li 37%, O 16%", "motion": "stretches Li–O"}, {"frequency_cm-1": 387, "symmetry": "Bg", "relative_intensity": null, "raman_active": true, "kinetic_energy": "Li 78%, O 21%", "motion": "stretches Li–O"}, {"frequency_cm-1": 395, "symmetry": "Au (∥ b)", "relative_intensity": 1, "raman_active": false, "kinetic_energy": "Li 68%, O 26%", "motion": "stretches Li–O"}, {"frequency_cm-1": 396, "symmetry": "Ag", "relative_intensity": null, "raman_active": true, "kinetic_energy": "Li 67%, O 28%", "motion": "stretches Li–O"}, {"frequency_cm-1": 402, "symmetry": "Bg", "relative_intensity": null, "raman_active": true, "kinetic_energy": "Li 73%, O 23%", "motion": "stretches Li–O"}, {"frequency_cm-1": 404, "symmetry": "Bu (⊥ b)", "relative_intensity": 0, "raman_active": false, "kinetic_energy": "Li 74%, O 23%", "motion": "stretches Li–O"}, {"frequency_cm-1": 404, "symmetry": "Au (∥ b)", "relative_intensity": 2, "raman_active": false, "kinetic_energy": "Li 42%, Ti 38%, O 20%", "motion": "stretches Li–O"}, {"frequency_cm-1": 405, "symmetry": "Ag", "relative_intensity": null, "raman_active": true, "kinetic_energy": "O 91%"}, {"frequency_cm-1": 427, "symmetry": "Au (∥ b)", "relative_intensity": 0, "raman_active": false, "kinetic_energy": "O 50%, Li 36%", "motion": "stretches Li–O"}, {"frequency_cm-1": 429, "symmetry": "Bg", "relative_intensity": null, "raman_active": true, "kinetic_energy": "O 42%, Ti 34%, Li 24%"}, {"frequency_cm-1": 430, "symmetry": "Ag", "relative_intensity": null, "raman_active": true, "kinetic_energy": "O 49%, Ti 27%, Li 25%"}, {"frequency_cm-1": 437, "symmetry": "Bu (⊥ b)", "relative_intensity": 6, "raman_active": false, "kinetic_energy": "O 74%, Li 18%"}, {"frequency_cm-1": 442, "symmetry": "Bg", "relative_intensity": null, "raman_active": true, "kinetic_energy": "O 89%", "motion": "stretches Ti–O"}, {"frequency_cm-1": 449, "symmetry": "Bu (⊥ b)", "relative_intensity": 7, "raman_active": false, "kinetic_energy": "O 84%, Li 15%", "motion": "stretches Ti–O and Li–O"}, {"frequency_cm-1": 460, "symmetry": "Au (∥ b)", "relative_intensity": 12, "raman_active": false, "kinetic_energy": "O 74%, Li 26%"}, {"frequency_cm-1": 462, "symmetry": "Ag", "relative_intensity": null, "raman_active": true, "kinetic_energy": "O 82%, Li 16%"}, {"frequency_cm-1": 485, "symmetry": "Bg", "relative_intensity": null, "raman_active": true, "kinetic_energy": "O 88%"}, {"frequency_cm-1": 485, "symmetry": "Bu (⊥ b)", "relative_intensity": 5, "raman_active": false, "kinetic_energy": "O 92%", "motion": "stretches Ti–O"}, {"frequency_cm-1": 487, "symmetry": "Bg", "relative_intensity": null, "raman_active": true, "kinetic_energy": "O 79%"}, {"frequency_cm-1": 489, "symmetry": "Ag", "relative_intensity": null, "raman_active": true, "kinetic_energy": "O 71%, Ti 15%"}, {"frequency_cm-1": 489, "symmetry": "Au (∥ b)", "relative_intensity": 0, "raman_active": false, "kinetic_energy": "O 74%"}, {"frequency_cm-1": 496, "symmetry": "Bu (⊥ b)", "relative_intensity": 2, "raman_active": false, "kinetic_energy": "O 58%, Li 30%"}, {"frequency_cm-1": 520, "symmetry": "Au (∥ b)", "relative_intensity": 0, "raman_active": false, "kinetic_energy": "O 72%, Li 23%"}, {"frequency_cm-1": 523, "symmetry": "Ag", "relative_intensity": null, "raman_active": true, "kinetic_energy": "O 75%, Li 20%"}, {"frequency_cm-1": 525, "symmetry": "Bu (⊥ b)", "relative_intensity": 0, "raman_active": false, "kinetic_energy": "O 71%, Li 23%"}, {"frequency_cm-1": 527, "symmetry": "Bg", "relative_intensity": null, "raman_active": true, "kinetic_energy": "O 72%, Li 22%"}, {"frequency_cm-1": 537, "symmetry": "Au (∥ b)", "relative_intensity": 0, "raman_active": false, "kinetic_energy": "Li 55%, O 44%"}, {"frequency_cm-1": 565, "symmetry": "Ag", "relative_intensity": null, "raman_active": true, "kinetic_energy": "O 80%", "motion": "stretches Ti–O"}, {"frequency_cm-1": 567, "symmetry": "Bg", "relative_intensity": null, "raman_active": true, "kinetic_energy": "O 77%", "motion": "stretches Ti–O"}, {"frequency_cm-1": 568, "symmetry": "Bu (⊥ b)", "relative_intensity": 0, "raman_active": false, "kinetic_energy": "O 73%, Ti 15%", "motion": "stretches Ti–O"}, {"frequency_cm-1": 568, "symmetry": "Au (∥ b)", "relative_intensity": 0, "raman_active": false, "kinetic_energy": "O 79%", "motion": "stretches Ti–O"}, {"frequency_cm-1": 636, "symmetry": "Bu (⊥ b)", "relative_intensity": 5, "raman_active": false, "kinetic_energy": "Ti 38%, Li 34%, O 27%", "motion": "stretches Ti–O"}, {"frequency_cm-1": 650, "symmetry": "Ag", "relative_intensity": null, "raman_active": true, "kinetic_energy": "O 100%", "motion": "stretches Ti–O"}, {"frequency_cm-1": 674, "symmetry": "Au (∥ b)", "relative_intensity": 0, "raman_active": false, "kinetic_energy": "O 99%", "motion": "stretches Ti–O"}, {"frequency_cm-1": 675, "symmetry": "Ag", "relative_intensity": null, "raman_active": true, "kinetic_energy": "O 99%", "motion": "stretches Ti–O"}, {"frequency_cm-1": 693, "symmetry": "Au (∥ b)", "relative_intensity": 0, "raman_active": false, "kinetic_energy": "O 66%, Li 34%", "motion": "stretches Li–O"}, {"frequency_cm-1": 734, "symmetry": "Bg", "relative_intensity": null, "raman_active": true, "kinetic_energy": "O 59%, Ti 36%", "motion": "stretches Ti–O"}]}, "ground_state": {"method": "r²SCAN", "program": "dft", "energy_above_hull_meV_per_atom": 0, "magnetic_order": "none"}, "notes_on_the_results": {"notes": ["The Born charges, as means over directions and each element's atoms, are 1.15 for Li, 4.92 for Ti and −2.40 for O. A line's dipole needn't follow from the mean Born charges, since their principal values run from 0.49 to 1.57 for Li, from 2.92 to 5.97 for Ti and from −3.64 to −1.40 for O."]}, "run_times": {"this_property": ["r²SCAN DFPT Γ-point phonons, permittivity and Born charges with their ground state (24 atoms, 50 k-points, further k-points of its own for the field's response): 41 s on 16 vCPUs (AMD EPYC)."]}}